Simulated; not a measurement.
{"formula": "Sc6Ni16Ge7", "space_group": "Fm-3m", "property": "magnetic ground state among collinear orders", "method": {"name": "r²SCAN", "program": "dft", "known_error": "On metals of V to Ni other than oxides and halides in our tests, it told rightly whether a magnet has a net moment or is an antiferromagnet in 82 of 96, made strong magnets' net moments 14% too large on average, and gave moments to 13 of 22 that have no magnetic order. Its competing phases and elements may have used one too. Put on one zero, their energies agreed within 0.13 meV per atom in nine of ten, but about one magnetic run in fifty ended in another state."}, "notes": ["The moments are spins alone, and a site's is that within a sphere whose radius is about 0.4 of its atom's shortest bond.", "A label such as Ni1 counts that element's sites, in the structure's order.", "The polarisation is averaged over about 0.1 eV."], "caution": "Some of these results are doubtful; see the notes after them.", "structure": {"cell": {"a": 11.553}, "sites": [["Sc", "24e", 0.2869, 0, 0], ["Ni", "32f", 0.12, 0.12, 0.12], ["Ni", "32f", 0.3306, 0.3306, 0.3306], ["Ge", "4a", 0, 0, 0], ["Ge", "24d", 0, 0.25, 0.25]], "relaxed_in": "r²SCAN", "starting_structure": "a calculated one from the Materials Project"}, "values": {"magnetic_order": "ferromagnetic", "kind_of_order_is_decided_in_this_method": false, "net_moment_μB_per_formula_unit": 0.91, "magnetisation_T": 0.028, "site_moments_μB": {"Ni1": 0.04, "Ni2": 0.04}, "spin_polarisation_at_fermi_level_percent": 1, "list_of_orders": [{"order": "parallel spins", "energy_meV_per_magnetic_atom": 0}, {"order": "no moments", "energy_meV_per_magnetic_atom": 3.6}]}, "ground_state": {"method": "r²SCAN", "program": "dft", "energy_above_hull_meV_per_atom": 0}, "notes_on_the_results": {"notes": ["By their coarse meshes of k-points, the list's energies can be several meV off.", "The magnetic order is undecided, since the lowest states are too close to rank with confidence. One of them has no moments, and the values are for another. DFT often gives a metal weak moments that the real one lacks, so this one's may not be real.", "This is the lowest state found from nine collinear starts. The list's distances and energies, per Ni, are from rougher runs with fewer k-points, on the structure relaxed from parallel spins. With the full k-points, and relaxed only where that promised a gain, the best other state lies 3.4 meV per Ni higher."]}}